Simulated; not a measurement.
{"formula": "C20H20I2N8", "space_group": "P-1", "property": "effective masses", "method": {"name": "r²SCAN+rVV10 without spin–orbit coupling or phonons, as the bare bands' conductivity masses, averaged over each edge's carriers at 300 K", "program": "The DFT code and BoltzTraP2 26.3.1"}, "notes": ["A carrier's mass is the harmonic mean over directions.", "The distance to the next band is the least at one k-point, among the states within 0.1 eV of the edge.", "A density-of-states mass gives the effective density of states at 300 K, and can lie under the conductivity mass where a band isn't parabolic.", "Values are capped at 50 mₑ. A heavier mass is only rough, and the interpolation's noise can make it far too light.", "Coordinates of k are in the reciprocal axes of the conventional cell.", "The remaining notes are on the crystal's structure and ground state.", "In a crystal of molecules, the gap in r²SCAN+rVV10 was typically 35 to 45% narrower than by G₀W₀ in our tests."], "caution": "Some of these results are doubtful; see the notes after them.", "structure": {"cell": {"a": 5.624, "b": 6.144, "c": 16.104, "alpha": 97.1, "beta": 89.76, "gamma": 102.57}, "sites": [["C", "2i", 0.0245, 0.0823, 0.0821], ["C", "2i", 0.0513, 0.167, 0.1734], ["C", "2i", 0.1089, 0.5178, 0.652], ["C", "2i", 0.1226, 0.5955, 0.3801], ["C", "2i", 0.1184, 0.8359, 0.9728], ["C", "2i", 0.1646, 0.2937, 0.4442], ["C", "2i", 0.1898, 0.7346, 0.6293], ["C", "2i", 0.2489, 0.4223, 0.7038], ["C", "2i", 0.2503, 0.6551, 0.9433], ["C", "2i", 0.3694, 0.343, 0.7496], ["H", "2i", 0.0058, 0.9722, 0.7896], ["H", "2i", 0.0567, 0.7086, 0.8091], ["H", "2i", 0.1276, 0.5078, 0.91], ["H", "2i", 0.1974, 0.7667, 0.3676], ["H", "2i", 0.2416, 0.2436, 0.1908], ["H", "2i", 0.2189, 0.0641, 0.5185], ["H", "2i", 0.3689, 0.8336, 0.65], ["H", "2i", 0.3352, 0.6039, 0.9961], ["H", "2i", 0.3923, 0.7138, 0.8995], ["H", "2i", 0.4556, 0.3028, 0.5188], ["N", "2i", 0.0584, 0.8282, 0.5824], ["N", "2i", 0.1401, 0.9205, 0.0536], ["N", "2i", 0.2576, 0.5051, 0.4268], ["N", "2i", 0.3032, 0.1991, 0.4897], ["I", "2i", 0.4273, 0.7744, 0.1716]], "relaxed_in": "r²SCAN+rVV10", "starting_structure": "a measured one from the Crystallography Open Database"}, "values": {"electron_mass_mₑ": 33, "electron_masses_by_direction_mₑ": {"at 15° from a": 18, "at 15° from the normal to the ac plane": 47, "at 7° from the normal to the ab plane": "over 50"}, "electron_density_of_states_mass_mₑ": 13, "effective_density_of_conduction_states_at_300_K_per_cm3": 1.1e+21, "conduction_bottom_at": "zone-boundary point k = (0.5, −0.5, 0)", "distance_to_the_next_conduction_band_eV": 0.0, "hole_mass_mₑ": 11, "hole_masses_by_direction_mₑ": {"at 30° from a": 5.8, "at 15° from [10−1]": 15, "at 16° from the normal to the ac plane": 28}, "hole_density_of_states_mass_mₑ": 8.0, "effective_density_of_valence_states_at_300_K_per_cm3": 5.7e+20, "valence_top_at": "zone-boundary point k = (0, 0, 0.5)", "distance_to_the_next_valence_band_eV": 0.03}, "ground_state": {"method": "r²SCAN+rVV10", "program": "dft", "energy_above_hull_meV_per_atom": 294, "magnetic_order": "none"}, "notes_on_the_results": {"notes": ["Electrons, whose edge lies at the zone-boundary point k = (0.5, −0.5, 0): 17.9 mₑ at 15° from a, 46.9 at 15° from the normal to the ac plane and 71 at 7° from the normal to the ab plane, with a harmonic mean of 32.9. Their density-of-states mass, with all bands and valleys, is 12.5 mₑ. At the edge's own wavevector, the next band lies 0.04 eV higher. Among the states within 0.1 eV of the edge, that vertical distance falls to zero.", "A check of the slopes at some points suggests that the interpolation makes the electrons about 9% too heavy."], "on_the_method": {"known_error": "We have no test on crystals of molecules or on bands as narrow as its electrons' and holes', whose masses depend strongly on the functional, and whose real carriers often hop as small polarons."}}, "run_times": {"this_property": ["r²SCAN+rVV10 single point with band energies, 5 runs (50 atoms, 18 k-points): from 5 s (bands at 1 k-point) to 2.6 min (bands at 320 k-points) on 16 vCPUs, summing to 6.0 min.", "BoltzTraP2, band interpolation and Boltzmann transport (50 atoms, 5 bands, 311 irreducible k-points): 3 s on 4 vCPUs (AMD EPYC).", "Together these used 96 vCPU-minutes."]}}